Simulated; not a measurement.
{"series": "A free film of HfO2 with faces that come from the fluorite cube's {110}, 8 layers of cations thick, at its crystal's own lattice, with 1 × (HCl taken up) on each face of the cell", "what_changes": "the phase and its face", "about": "These values are gathered from the members' own records, and the series may have further members that aren't given here. A pair of members is compared in the methods that have both. The methods disagree on it if two put it in opposite orders, each by more than any stated margin, and it's otherwise too close to tell if one is within that margin. Signs are counted likewise. A percentage is null where the mean size is within the margin. Agreement between methods doesn't show that they're right.", "quantities": [{"quantity": "the mean surface energy of its two faces, against free HCl at 0 K, in J/m²", "methods_and_checks": ["Single points, in VASP unless another code is named, on r²SCAN+rVV10 structures that the learned potential PET-MAD searched, at 0 K with static nuclei. One-shot HSE06 is HSE06's energy and levels on r²SCAN+rVV10's orbitals, without self-consistency. It hasn't been checked against measurements. A search with twice the effort, from another seed, found a lower form, by over 0.02 J/m², in 3 of 34 films with an ending or moved ions that keep their phase. The largest gain was 0.09 J/m², or 8% of their mean surface energy. The records give the forms so found, but a film with no such start may have missed as much."], "members": [{"member": "monoclinic (P2₁/c), (-101)", "r²SCAN+rVV10": 0.716, "r²SCAN": 0.521, "PBEsol": 0.485, "LDA": 0.607, "one-shot HSE06": 0.404}, {"member": "monoclinic (P2₁/c), (011)", "r²SCAN+rVV10": 0.701, "r²SCAN": 0.531, "PBEsol": 0.502, "LDA": 0.587, "one-shot HSE06": 0.436}, {"member": "monoclinic (P2₁/c), (110)", "r²SCAN+rVV10": 0.805, "r²SCAN": 0.631, "PBEsol": 0.58, "LDA": 0.667, "one-shot HSE06": 0.531}, {"member": "polar orthorhombic (Pca2₁), (011)", "note": "A film that we count as having left this phase is 0.11 J/m² lower in r²SCAN+rVV10. Its faces have over 11 μC/cm² of uncancelled charge. Any faces with which it leaves its phase are passed over, so its faces needn't be those that it has at other thicknesses. The bare film that its change counts from is only metastable, 0.36 J/m² over one that has left the phase, in r²SCAN+rVV10."}, {"member": "polar orthorhombic (Pca2₁), (101)", "note": "A film that we count as having left this phase is 0.17 J/m² lower in r²SCAN+rVV10. Its faces have over 11 μC/cm² of uncancelled charge. Any faces with which it leaves its phase are passed over, so its faces needn't be those that it has at other thicknesses. The bare film that its change counts from is only metastable, 0.27 J/m² over one that has left the phase, in r²SCAN+rVV10."}, {"member": "polar orthorhombic (Pca2₁), (110)", "r²SCAN+rVV10": 0.799, "r²SCAN": 0.616, "PBEsol": 0.564, "LDA": 0.644, "one-shot HSE06": 0.513}, {"member": "tetragonal (P4₂/nmc), (100)", "r²SCAN+rVV10": 0.747, "r²SCAN": 0.557, "PBEsol": 0.509, "LDA": 0.609, "one-shot HSE06": 0.462}, {"member": "tetragonal (P4₂/nmc), (112)", "note": "A film that we count as having left this phase is 0.28 J/m² lower in r²SCAN+rVV10. Any faces with which it leaves its phase are passed over, so its faces needn't be those that it has at other thicknesses. The bare film that its change counts from is only metastable, 0.30 J/m² over one that has left the phase, in r²SCAN+rVV10.", "r²SCAN+rVV10": 0.788, "r²SCAN": 0.571, "PBEsol": 0.537, "LDA": 0.694, "one-shot HSE06": 0.448}], "agreement": {"margin": 0.02, "all methods": {"on_each_member's_sign": {"agree": 6, "disagree": 0}, "on_each_pair's_order": {"agree": 7, "disagree": 2, "too_close_to_tell": 6}}, "r²SCAN against r²SCAN+rVV10": {"on_each_member's_sign": {"agree": 6, "disagree": 0}, "on_each_pair's_order": {"agree": 10, "disagree": 0, "too_close_to_tell": 5}, "mean_difference": -0.188, "mean_absolute_difference_as_percent_of_the_mean_size": 24.8, "mean_absolute_difference_in_changes_between_members_as_percent_of_their_mean_size": 37.7}, "PBEsol against r²SCAN+rVV10": {"on_each_member's_sign": {"agree": 6, "disagree": 0}, "on_each_pair's_order": {"agree": 10, "disagree": 0, "too_close_to_tell": 5}, "mean_difference": -0.23, "mean_absolute_difference_as_percent_of_the_mean_size": 30.3, "mean_absolute_difference_in_changes_between_members_as_percent_of_their_mean_size": 37.4}, "LDA against r²SCAN+rVV10": {"on_each_member's_sign": {"agree": 6, "disagree": 0}, "on_each_pair's_order": {"agree": 10, "disagree": 0, "too_close_to_tell": 5}, "mean_difference": -0.125, "mean_absolute_difference_as_percent_of_the_mean_size": 16.4, "mean_absolute_difference_in_changes_between_members_as_percent_of_their_mean_size": 51.4}, "one-shot HSE06 against r²SCAN+rVV10": {"on_each_member's_sign": {"agree": 6, "disagree": 0}, "on_each_pair's_order": {"agree": 9, "disagree": 0, "too_close_to_tell": 6}, "mean_difference": -0.294, "mean_absolute_difference_as_percent_of_the_mean_size": 38.7, "mean_absolute_difference_in_changes_between_members_as_percent_of_their_mean_size": 60.5}}}, {"quantity": "the film's energy over the compound's usual crystal, against free HCl at 0 K, in meV per cation", "methods_and_checks": ["Single points, in VASP unless another code is named, on r²SCAN+rVV10 structures that the learned potential PET-MAD searched, at 0 K with static nuclei. One-shot HSE06 is HSE06's energy and levels on r²SCAN+rVV10's orbitals, without self-consistency. It hasn't been checked against measurements. A search with twice the effort, from another seed, found a lower form, by over 0.02 J/m², in 3 of 34 films with an ending or moved ions that keep their phase. The largest gain was 0.09 J/m², or 8% of their mean surface energy. The records give the forms so found, but a film with no such start may have missed as much."], "members": [{"member": "monoclinic (P2₁/c), (-101)", "r²SCAN+rVV10": 193.8, "r²SCAN": 141.1, "PBEsol": 131.4, "LDA": 164.4, "one-shot HSE06": 109.2}, {"member": "monoclinic (P2₁/c), (011)", "r²SCAN+rVV10": 203.8, "r²SCAN": 154.3, "PBEsol": 146.1, "LDA": 170.6, "one-shot HSE06": 126.8}, {"member": "monoclinic (P2₁/c), (110)", "r²SCAN+rVV10": 237.9, "r²SCAN": 186.6, "PBEsol": 171.5, "LDA": 197.1, "one-shot HSE06": 157.0}, {"member": "polar orthorhombic (Pca2₁), (011)", "note": "A film that we count as having left this phase is 0.11 J/m² lower in r²SCAN+rVV10. Its faces have over 11 μC/cm² of uncancelled charge. Any faces with which it leaves its phase are passed over, so its faces needn't be those that it has at other thicknesses. The bare film that its change counts from is only metastable, 0.36 J/m² over one that has left the phase, in r²SCAN+rVV10.", "r²SCAN+rVV10": 351.2, "r²SCAN": 311.0, "PBEsol": 289.1, "LDA": 306.5, "one-shot HSE06": 288.0}, {"member": "polar orthorhombic (Pca2₁), (101)", "note": "A film that we count as having left this phase is 0.17 J/m² lower in r²SCAN+rVV10. Its faces have over 11 μC/cm² of uncancelled charge. Any faces with which it leaves its phase are passed over, so its faces needn't be those that it has at other thicknesses. The bare film that its change counts from is only metastable, 0.27 J/m² over one that has left the phase, in r²SCAN+rVV10.", "r²SCAN+rVV10": 349.9, "r²SCAN": 308.5, "PBEsol": 291.3, "LDA": 311.8, "one-shot HSE06": 282.1}, {"member": "polar orthorhombic (Pca2₁), (110)", "r²SCAN+rVV10": 272.3, "r²SCAN": 237.0, "PBEsol": 220.6, "LDA": 232.0, "one-shot HSE06": 217.8}, {"member": "tetragonal (P4₂/nmc), (100)", "r²SCAN+rVV10": 342.1, "r²SCAN": 307.4, "PBEsol": 281.0, "LDA": 289.3, "one-shot HSE06": 288.1}, {"member": "tetragonal (P4₂/nmc), (112)", "note": "A film that we count as having left this phase is 0.28 J/m² lower in r²SCAN+rVV10. Any faces with which it leaves its phase are passed over, so its faces needn't be those that it has at other thicknesses. The bare film that its change counts from is only metastable, 0.30 J/m² over one that has left the phase, in r²SCAN+rVV10.", "r²SCAN+rVV10": 351.3, "r²SCAN": 309.6, "PBEsol": 287.3, "LDA": 311.3, "one-shot HSE06": 282.5}], "agreement": {"margin": 3.0, "all methods": {"on_each_member's_sign": {"agree": 8, "disagree": 0}, "on_each_pair's_order": {"agree": 22, "disagree": 4, "too_close_to_tell": 2}}, "r²SCAN against r²SCAN+rVV10": {"on_each_member's_sign": {"agree": 8, "disagree": 0}, "on_each_pair's_order": {"agree": 23, "disagree": 0, "too_close_to_tell": 5}, "mean_difference": -43.4, "mean_absolute_difference_as_percent_of_the_mean_size": 15.1, "mean_absolute_difference_in_changes_between_members_as_percent_of_their_mean_size": 10.4}, "PBEsol against r²SCAN+rVV10": {"on_each_member's_sign": {"agree": 8, "disagree": 0}, "on_each_pair's_order": {"agree": 25, "disagree": 0, "too_close_to_tell": 3}, "mean_difference": -60.5, "mean_absolute_difference_as_percent_of_the_mean_size": 21.0, "mean_absolute_difference_in_changes_between_members_as_percent_of_their_mean_size": 6.5}, "LDA against r²SCAN+rVV10": {"on_each_member's_sign": {"agree": 8, "disagree": 0}, "on_each_pair's_order": {"agree": 25, "disagree": 0, "too_close_to_tell": 3}, "mean_difference": -39.9, "mean_absolute_difference_as_percent_of_the_mean_size": 13.9, "mean_absolute_difference_in_changes_between_members_as_percent_of_their_mean_size": 10.2}, "one-shot HSE06 against r²SCAN+rVV10": {"on_each_member's_sign": {"agree": 8, "disagree": 0}, "on_each_pair's_order": {"agree": 22, "disagree": 2, "too_close_to_tell": 4}, "mean_difference": -68.8, "mean_absolute_difference_as_percent_of_the_mean_size": 23.9, "mean_absolute_difference_in_changes_between_members_as_percent_of_their_mean_size": 17.3}}}, {"quantity": "the film's gap, in eV", "methods_and_checks": ["Single points, in VASP unless another code is named, on r²SCAN+rVV10 structures that the learned potential PET-MAD searched, at 0 K with static nuclei. One-shot HSE06 is HSE06's energy and levels on r²SCAN+rVV10's orbitals, without self-consistency. The crystals' ionisation energies in HSE06, one-shot or self-consistent, against 9 from photoemission on oxides and GaN: 7% off on average (our mark is 10%), and 3 are too large in size; the changes between them are 71% off (mark 50%), and 24 of 27 go the right way. This missed our marks. A search with twice the effort, from another seed, found a lower form, by over 0.02 J/m², in 3 of 34 films with an ending or moved ions that keep their phase. The largest gain was 0.09 J/m², or 8% of their mean surface energy. The records give the forms so found, but a film with no such start may have missed as much. With hydrogen on the faces, the levels depend on which of several nearly tied arrangements is lowest. In 33 of our first 94 watered films with several forms, those within 0.1 eV of each other differed by over 0.5 eV in the vacuum's step, and by up to 1.9 eV, or 30% of an ionisation energy. One-shot gaps are wider than self-consistent ones by 10% in TiO2, 32% in CeO2, and within 5% of them in our other compounds that had both."], "members": [{"member": "monoclinic (P2₁/c), (-101)", "r²SCAN+rVV10": 4.57, "one-shot HSE06": 5.74}, {"member": "monoclinic (P2₁/c), (011)", "r²SCAN+rVV10": 4.68, "one-shot HSE06": 5.89}, {"member": "monoclinic (P2₁/c), (110)", "r²SCAN+rVV10": 4.56, "one-shot HSE06": 5.76}, {"member": "polar orthorhombic (Pca2₁), (011)", "note": "A film that we count as having left this phase is 0.11 J/m² lower in r²SCAN+rVV10. Its faces have over 11 μC/cm² of uncancelled charge. Any faces with which it leaves its phase are passed over, so its faces needn't be those that it has at other thicknesses. The bare film that its change counts from is only metastable, 0.36 J/m² over one that has left the phase, in r²SCAN+rVV10.", "r²SCAN+rVV10": 2.8, "one-shot HSE06": 3.95}, {"member": "polar orthorhombic (Pca2₁), (101)", "note": "A film that we count as having left this phase is 0.17 J/m² lower in r²SCAN+rVV10. Its faces have over 11 μC/cm² of uncancelled charge. Any faces with which it leaves its phase are passed over, so its faces needn't be those that it has at other thicknesses. The bare film that its change counts from is only metastable, 0.27 J/m² over one that has left the phase, in r²SCAN+rVV10.", "r²SCAN+rVV10": 3.25, "one-shot HSE06": 4.47}, {"member": "polar orthorhombic (Pca2₁), (110)", "r²SCAN+rVV10": 4.77, "one-shot HSE06": 6.0}, {"member": "tetragonal (P4₂/nmc), (100)", "r²SCAN+rVV10": 4.85, "one-shot HSE06": 6.02}, {"member": "tetragonal (P4₂/nmc), (112)", "note": "A film that we count as having left this phase is 0.28 J/m² lower in r²SCAN+rVV10. Any faces with which it leaves its phase are passed over, so its faces needn't be those that it has at other thicknesses. The bare film that its change counts from is only metastable, 0.30 J/m² over one that has left the phase, in r²SCAN+rVV10.", "r²SCAN+rVV10": 4.84, "one-shot HSE06": 6.09}], "agreement": {"margin": 0.05, "one-shot HSE06 against r²SCAN+rVV10": {"on_each_member's_sign": {"agree": 8, "disagree": 0}, "on_each_pair's_order": {"agree": 25, "disagree": 0, "too_close_to_tell": 3}, "mean_difference": 1.2, "mean_absolute_difference_as_percent_of_the_mean_size": 28.0, "mean_absolute_difference_in_changes_between_members_as_percent_of_their_mean_size": 5.0}}}, {"quantity": "the crystal's ionisation energy through the film's faces, as their mean, in eV", "methods_and_checks": ["Single points, in VASP unless another code is named, on r²SCAN+rVV10 structures that the learned potential PET-MAD searched, at 0 K with static nuclei. One-shot HSE06 is HSE06's energy and levels on r²SCAN+rVV10's orbitals, without self-consistency. The crystals' ionisation energies in HSE06, one-shot or self-consistent, against 9 from photoemission on oxides and GaN: 7% off on average (our mark is 10%), and 3 are too large in size; the changes between them are 71% off (mark 50%), and 24 of 27 go the right way. This missed our marks. A search with twice the effort, from another seed, found a lower form, by over 0.02 J/m², in 3 of 34 films with an ending or moved ions that keep their phase. The largest gain was 0.09 J/m², or 8% of their mean surface energy. The records give the forms so found, but a film with no such start may have missed as much. With hydrogen on the faces, the levels depend on which of several nearly tied arrangements is lowest. In 33 of our first 94 watered films with several forms, those within 0.1 eV of each other differed by over 0.5 eV in the vacuum's step, and by up to 1.9 eV, or 30% of an ionisation energy. One-shot gaps are wider than self-consistent ones by 10% in TiO2, 32% in CeO2, and within 5% of them in our other compounds that had both."], "members": [{"member": "monoclinic (P2₁/c), (-101)", "r²SCAN+rVV10": 8.14, "one-shot HSE06": 8.87}, {"member": "monoclinic (P2₁/c), (011)", "r²SCAN+rVV10": 7.98, "one-shot HSE06": 8.71}, {"member": "monoclinic (P2₁/c), (110)", "r²SCAN+rVV10": 8.19, "one-shot HSE06": 8.92}, {"member": "polar orthorhombic (Pca2₁), (011)", "note": "A film that we count as having left this phase is 0.11 J/m² lower in r²SCAN+rVV10. Its faces have over 11 μC/cm² of uncancelled charge. Any faces with which it leaves its phase are passed over, so its faces needn't be those that it has at other thicknesses. The bare film that its change counts from is only metastable, 0.36 J/m² over one that has left the phase, in r²SCAN+rVV10."}, {"member": "polar orthorhombic (Pca2₁), (101)", "note": "A film that we count as having left this phase is 0.17 J/m² lower in r²SCAN+rVV10. Its faces have over 11 μC/cm² of uncancelled charge. Any faces with which it leaves its phase are passed over, so its faces needn't be those that it has at other thicknesses. The bare film that its change counts from is only metastable, 0.27 J/m² over one that has left the phase, in r²SCAN+rVV10."}, {"member": "polar orthorhombic (Pca2₁), (110)", "r²SCAN+rVV10": 8.1, "one-shot HSE06": 8.85}, {"member": "tetragonal (P4₂/nmc), (100)", "r²SCAN+rVV10": 8.15, "one-shot HSE06": 8.86}, {"member": "tetragonal (P4₂/nmc), (112)", "note": "A film that we count as having left this phase is 0.28 J/m² lower in r²SCAN+rVV10. Any faces with which it leaves its phase are passed over, so its faces needn't be those that it has at other thicknesses. The bare film that its change counts from is only metastable, 0.30 J/m² over one that has left the phase, in r²SCAN+rVV10.", "r²SCAN+rVV10": 8.9, "one-shot HSE06": 9.61}], "agreement": {"margin": 0.05, "one-shot HSE06 against r²SCAN+rVV10": {"on_each_member's_sign": {"agree": 6, "disagree": 0}, "on_each_pair's_order": {"agree": 10, "disagree": 0, "too_close_to_tell": 5}, "mean_difference": 0.727, "mean_absolute_difference_as_percent_of_the_mean_size": 8.8, "mean_absolute_difference_in_changes_between_members_as_percent_of_their_mean_size": 5.3}}}, {"quantity": "the energy of the change from the bare film, against free HCl at 0 K, in eV for each (HCl taken up)", "methods_and_checks": ["Single points, in VASP unless another code is named, on r²SCAN+rVV10 structures that the learned potential PET-MAD searched, at 0 K with static nuclei. One-shot HSE06 is HSE06's energy and levels on r²SCAN+rVV10's orbitals, without self-consistency. It hasn't been checked against measurements. A search with twice the effort, from another seed, found a lower form, by over 0.02 J/m², in 3 of 34 films with an ending or moved ions that keep their phase. The largest gain was 0.09 J/m², or 8% of their mean surface energy. The records give the forms so found, but a film with no such start may have missed as much."], "members": [{"member": "monoclinic (P2₁/c), (-101)", "r²SCAN+rVV10": -2.455, "r²SCAN": -2.369, "PBEsol": -2.187, "LDA": -2.395, "one-shot HSE06": -2.315}, {"member": "monoclinic (P2₁/c), (011)", "r²SCAN+rVV10": -2.985, "r²SCAN": -2.841, "PBEsol": -2.633, "LDA": -2.898, "one-shot HSE06": -2.741}, {"member": "monoclinic (P2₁/c), (110)", "r²SCAN+rVV10": -2.589, "r²SCAN": -2.438, "PBEsol": -2.245, "LDA": -2.487, "one-shot HSE06": -2.327}, {"member": "polar orthorhombic (Pca2₁), (011)", "note": "A film that we count as having left this phase is 0.11 J/m² lower in r²SCAN+rVV10. Its faces have over 11 μC/cm² of uncancelled charge. Any faces with which it leaves its phase are passed over, so its faces needn't be those that it has at other thicknesses. The bare film that its change counts from is only metastable, 0.36 J/m² over one that has left the phase, in r²SCAN+rVV10.", "r²SCAN+rVV10": -2.546, "r²SCAN": -2.382, "PBEsol": -2.231, "LDA": -2.526, "one-shot HSE06": -2.282}, {"member": "polar orthorhombic (Pca2₁), (101)", "note": "A film that we count as having left this phase is 0.17 J/m² lower in r²SCAN+rVV10. Its faces have over 11 μC/cm² of uncancelled charge. Any faces with which it leaves its phase are passed over, so its faces needn't be those that it has at other thicknesses. The bare film that its change counts from is only metastable, 0.27 J/m² over one that has left the phase, in r²SCAN+rVV10.", "r²SCAN+rVV10": -2.942, "r²SCAN": -2.792, "PBEsol": -2.625, "LDA": -2.906, "one-shot HSE06": -2.705}, {"member": "polar orthorhombic (Pca2₁), (110)", "r²SCAN+rVV10": -2.902, "r²SCAN": -2.748, "PBEsol": -2.546, "LDA": -2.798, "one-shot HSE06": -2.64}, {"member": "tetragonal (P4₂/nmc), (112)", "note": "A film that we count as having left this phase is 0.28 J/m² lower in r²SCAN+rVV10. Any faces with which it leaves its phase are passed over, so its faces needn't be those that it has at other thicknesses. The bare film that its change counts from is only metastable, 0.30 J/m² over one that has left the phase, in r²SCAN+rVV10.", "r²SCAN+rVV10": -2.949, "r²SCAN": -2.866, "PBEsol": -2.647, "LDA": -2.767, "one-shot HSE06": -2.827}], "agreement": {"margin": 0.03, "all methods": {"on_each_member's_sign": {"agree": 7, "disagree": 0}, "on_each_pair's_order": {"agree": 14, "disagree": 5, "too_close_to_tell": 2}}, "r²SCAN against r²SCAN+rVV10": {"on_each_member's_sign": {"agree": 7, "disagree": 0}, "on_each_pair's_order": {"agree": 18, "disagree": 0, "too_close_to_tell": 3}, "mean_difference": 0.133, "mean_absolute_difference_as_percent_of_the_mean_size": 4.8, "mean_absolute_difference_in_changes_between_members_as_percent_of_their_mean_size": 14.0}, "PBEsol against r²SCAN+rVV10": {"on_each_member's_sign": {"agree": 7, "disagree": 0}, "on_each_pair's_order": {"agree": 17, "disagree": 0, "too_close_to_tell": 4}, "mean_difference": 0.322, "mean_absolute_difference_as_percent_of_the_mean_size": 11.6, "mean_absolute_difference_in_changes_between_members_as_percent_of_their_mean_size": 14.3}, "LDA against r²SCAN+rVV10": {"on_each_member's_sign": {"agree": 7, "disagree": 0}, "on_each_pair's_order": {"agree": 17, "disagree": 2, "too_close_to_tell": 2}, "mean_difference": 0.0844, "mean_absolute_difference_as_percent_of_the_mean_size": 3.1, "mean_absolute_difference_in_changes_between_members_as_percent_of_their_mean_size": 24.2}, "one-shot HSE06 against r²SCAN+rVV10": {"on_each_member's_sign": {"agree": 7, "disagree": 0}, "on_each_pair's_order": {"agree": 17, "disagree": 2, "too_close_to_tell": 2}, "mean_difference": 0.219, "mean_absolute_difference_as_percent_of_the_mean_size": 7.9, "mean_absolute_difference_in_changes_between_members_as_percent_of_their_mean_size": 25.3}}}, {"quantity": "the mean surface stress, in N/m", "methods_and_checks": ["Single points, in VASP unless another code is named, on r²SCAN+rVV10 structures that the learned potential PET-MAD searched, at 0 K with static nuclei. One-shot HSE06 is HSE06's energy and levels on r²SCAN+rVV10's orbitals, without self-consistency. It hasn't been checked against measurements. A search with twice the effort, from another seed, found a lower form, by over 0.02 J/m², in 3 of 34 films with an ending or moved ions that keep their phase. The largest gain was 0.09 J/m², or 8% of their mean surface energy. The records give the forms so found, but a film with no such start may have missed as much."], "members": [{"member": "monoclinic (P2₁/c), (-101)", "r²SCAN+rVV10": 1.59}, {"member": "monoclinic (P2₁/c), (011)", "r²SCAN+rVV10": 0.1}, {"member": "monoclinic (P2₁/c), (110)", "r²SCAN+rVV10": -0.1}, {"member": "polar orthorhombic (Pca2₁), (011)", "note": "A film that we count as having left this phase is 0.11 J/m² lower in r²SCAN+rVV10. Its faces have over 11 μC/cm² of uncancelled charge. Any faces with which it leaves its phase are passed over, so its faces needn't be those that it has at other thicknesses. The bare film that its change counts from is only metastable, 0.36 J/m² over one that has left the phase, in r²SCAN+rVV10."}, {"member": "polar orthorhombic (Pca2₁), (101)", "note": "A film that we count as having left this phase is 0.17 J/m² lower in r²SCAN+rVV10. Its faces have over 11 μC/cm² of uncancelled charge. Any faces with which it leaves its phase are passed over, so its faces needn't be those that it has at other thicknesses. The bare film that its change counts from is only metastable, 0.27 J/m² over one that has left the phase, in r²SCAN+rVV10."}, {"member": "polar orthorhombic (Pca2₁), (110)", "r²SCAN+rVV10": -0.52}, {"member": "tetragonal (P4₂/nmc), (100)", "r²SCAN+rVV10": 0.51}, {"member": "tetragonal (P4₂/nmc), (112)", "note": "A film that we count as having left this phase is 0.28 J/m² lower in r²SCAN+rVV10. Any faces with which it leaves its phase are passed over, so its faces needn't be those that it has at other thicknesses. The bare film that its change counts from is only metastable, 0.30 J/m² over one that has left the phase, in r²SCAN+rVV10.", "r²SCAN+rVV10": 0.19}]}, {"quantity": "the vacuum's level beside the polarisation's negative face, over that beside its positive one, in eV", "methods_and_checks": ["Single points, in VASP unless another code is named, on r²SCAN+rVV10 structures that the learned potential PET-MAD searched, at 0 K with static nuclei. One-shot HSE06 is HSE06's energy and levels on r²SCAN+rVV10's orbitals, without self-consistency. It hasn't been checked against measurements. A search with twice the effort, from another seed, found a lower form, by over 0.02 J/m², in 3 of 34 films with an ending or moved ions that keep their phase. The largest gain was 0.09 J/m², or 8% of their mean surface energy. The records give the forms so found, but a film with no such start may have missed as much. With hydrogen on the faces, the levels depend on which of several nearly tied arrangements is lowest. In 33 of our first 94 watered films with several forms, those within 0.1 eV of each other differed by over 0.5 eV in the vacuum's step, and by up to 1.9 eV, or 30% of an ionisation energy."], "members": [{"member": "polar orthorhombic (Pca2₁), (011)", "note": "A film that we count as having left this phase is 0.11 J/m² lower in r²SCAN+rVV10. Its faces have over 11 μC/cm² of uncancelled charge. Any faces with which it leaves its phase are passed over, so its faces needn't be those that it has at other thicknesses. The bare film that its change counts from is only metastable, 0.36 J/m² over one that has left the phase, in r²SCAN+rVV10.", "r²SCAN+rVV10": 2.32, "r²SCAN": 2.32, "PBEsol": 2.11, "LDA": 2.1}, {"member": "polar orthorhombic (Pca2₁), (101)", "note": "A film that we count as having left this phase is 0.17 J/m² lower in r²SCAN+rVV10. Its faces have over 11 μC/cm² of uncancelled charge. Any faces with which it leaves its phase are passed over, so its faces needn't be those that it has at other thicknesses. The bare film that its change counts from is only metastable, 0.27 J/m² over one that has left the phase, in r²SCAN+rVV10.", "r²SCAN+rVV10": 2.31, "r²SCAN": 2.31, "PBEsol": 2.08, "LDA": 2.05}], "agreement": {"margin": 0.05, "all methods": {"on_each_member's_sign": {"agree": 2, "disagree": 0}, "on_each_pair's_order": {"agree": 0, "disagree": 0, "too_close_to_tell": 1}}, "r²SCAN against r²SCAN+rVV10": {"on_each_member's_sign": {"agree": 2, "disagree": 0}, "on_each_pair's_order": {"agree": 0, "disagree": 0, "too_close_to_tell": 1}, "mean_difference": 0.0, "mean_absolute_difference_as_percent_of_the_mean_size": 0.0, "mean_absolute_difference_in_changes_between_members_as_percent_of_their_mean_size": null}, "PBEsol against r²SCAN+rVV10": {"on_each_member's_sign": {"agree": 2, "disagree": 0}, "on_each_pair's_order": {"agree": 0, "disagree": 0, "too_close_to_tell": 1}, "mean_difference": -0.22, "mean_absolute_difference_as_percent_of_the_mean_size": 9.5, "mean_absolute_difference_in_changes_between_members_as_percent_of_their_mean_size": null}, "LDA against r²SCAN+rVV10": {"on_each_member's_sign": {"agree": 2, "disagree": 0}, "on_each_pair's_order": {"agree": 0, "disagree": 0, "too_close_to_tell": 1}, "mean_difference": -0.24, "mean_absolute_difference_as_percent_of_the_mean_size": 10.4, "mean_absolute_difference_in_changes_between_members_as_percent_of_their_mean_size": null}}}, {"quantity": "the polar shift in the film's middle, as a percentage of the crystal's", "methods_and_checks": ["Single points, in VASP unless another code is named, on r²SCAN+rVV10 structures that the learned potential PET-MAD searched, at 0 K with static nuclei. One-shot HSE06 is HSE06's energy and levels on r²SCAN+rVV10's orbitals, without self-consistency. It hasn't been checked against measurements. A search with twice the effort, from another seed, found a lower form, by over 0.02 J/m², in 3 of 34 films with an ending or moved ions that keep their phase. The largest gain was 0.09 J/m², or 8% of their mean surface energy. The records give the forms so found, but a film with no such start may have missed as much. With hydrogen on the faces, the levels depend on which of several nearly tied arrangements is lowest. In 33 of our first 94 watered films with several forms, those within 0.1 eV of each other differed by over 0.5 eV in the vacuum's step, and by up to 1.9 eV, or 30% of an ionisation energy."], "members": [{"member": "polar orthorhombic (Pca2₁), (011)", "note": "A film that we count as having left this phase is 0.11 J/m² lower in r²SCAN+rVV10. Its faces have over 11 μC/cm² of uncancelled charge. Any faces with which it leaves its phase are passed over, so its faces needn't be those that it has at other thicknesses. The bare film that its change counts from is only metastable, 0.36 J/m² over one that has left the phase, in r²SCAN+rVV10.", "r²SCAN+rVV10": 65.0}, {"member": "polar orthorhombic (Pca2₁), (101)", "note": "A film that we count as having left this phase is 0.17 J/m² lower in r²SCAN+rVV10. Its faces have over 11 μC/cm² of uncancelled charge. Any faces with which it leaves its phase are passed over, so its faces needn't be those that it has at other thicknesses. The bare film that its change counts from is only metastable, 0.27 J/m² over one that has left the phase, in r²SCAN+rVV10.", "r²SCAN+rVV10": 51.0}, {"member": "polar orthorhombic (Pca2₁), (110)", "r²SCAN+rVV10": 96.0}]}]}